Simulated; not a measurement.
{"formula": "KHSeO3", "space_group": "P-1", "property": "refractive index and optical absorption", "method": {"name": "r²SCAN by independent particles, moved to HSE06's gap, without excitons, local fields, phonons or spin–orbit coupling", "program": "dft", "known_error": "In our tests on 54 crystals with direct gaps over 1.2 eV, it missed the refractive index measured below the gap by 3% on average, while Abbe numbers were about a quarter too high, and absorption near the edge was often only half the measured."}, "notes": ["Local fields, which are strong in a molecule or a molecular ion, would lower the index most along its bonds, and can halve the birefringence.", "Coordinates of k are in the reciprocal axes of the conventional cell.", "The remaining notes are on the crystal's structure and ground state.", "The gap in r²SCAN is typically 20 to 30% too narrow, by our tests."], "structure": {"cell": {"a": 5.001, "b": 5.723, "c": 6.697, "alpha": 109.57, "beta": 107.19, "gamma": 91.27}, "sites": [["K", "2i", 0.1401, 0.3606, 0.2755], ["H", "2i", 0.2391, 0.8992, 0.4524], ["Se", "2i", 0.4439, 0.1764, 0.8251], ["O", "2i", 0.2226, 0.8471, 0.1795], ["O", "2i", 0.2625, 0.8876, 0.602], ["O", "2i", 0.3449, 0.3955, 0.7177]], "relaxed_in": "r²SCAN", "starting_structure": "a calculated one from the Materials Project"}, "values": {"refractive_index_at_long_wavelengths": 1.71, "electronic_permittivity": 2.92, "refractive_index_at_589_nm": 1.73, "refractive_index_at_589_nm_by_polarisation": {"at 16° from c": 1.66, "at 45° from a": 1.75, "at 28° from b": 1.79}, "birefringence_at_long_wavelengths": 0.121, "birefringence_at_589_nm": 0.131, "abbe_number": 42, "onset_of_direct_absorption_at_1_per_μm_eV": 5.98, "onset_above_band_gap_eV": 0.19, "onset_of_direct_absorption_at_10_per_μm_eV": 6.29, "direct_absorption_at_589_nm_per_μm": 0, "efficiency_of_an_ideal_solar_cell_0.5_μm_thick_by_direct_absorption_percent": 0.0}, "ground_state": {"method": "r²SCAN", "program": "dft", "energy_above_hull_meV_per_atom": 0, "magnetic_order": "none"}, "notes_on_the_results": {"notes": ["Every transition is moved up by 1.00 eV, which makes the least direct gap 5.97 eV, as in HSE06. The band gap in HSE06 is 5.78 eV, and without phonons nothing is absorbed between the two.", "The transition across r²SCAN's least direct gap, at a point near k = (0.37, 0.2, −0.01), is weak: its Kane energy 2|p|²/m is 0.21 eV, as a mean over polarisations. The first transition at that point whose mean Kane energy is 1 eV or more lies 0.43 eV higher.", "Some polarisation reaches 1 per μm at 5.97 eV, and at 6.10 eV all of them do, a spread of 0.13 eV. The first polarisation lies at 30° from c and the last at 42° from b, 89° apart.", "Up to 13 eV, the mean ε₂, smoothed, has peaks of 3.5 at 6.8 eV, 2.3 at 9.4 eV and 3.0 at 11.2 eV.", "The onsets share the error of HSE06's gap. In our tests on crystals other than halides to which it gave 4 to 6 eV, HSE06 missed 14 measured band gaps by 0.4 eV on average, nearly always too narrow, and 28 edges of absorption by as much, either way."]}, "run_times": {"this_property": ["HSE06 single point with band energies (12 atoms, 36 k-points, bands at 9 k-points): 16 s on 16 vCPUs (AMD EPYC).", "r²SCAN single point with independent-particle optics, 2 runs (12 atoms, 96 k-points): 16 s (1 k-point for the optics, 24 empty bands) and 3.1 min (37 empty bands) on 4 vCPUs (AMD EPYC).", "Together these used 18 vCPU-minutes."]}}